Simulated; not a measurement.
{"formula": "UFeSi", "space_group": "Pnma", "property": "surface energy and work function", "of": {"face": "(1 0 0)", "termination": "Si, with Fe at 0.36 Å beneath it as cut"}, "method": {"name": "r²SCAN on a slab", "program": "dft", "known_error": "In our r²SCAN tests on four faces of Fe and Ni, work functions were 0.25 to 1.0 eV too low, and Fe's mean surface energy matched measurement; other magnets' are untested."}, "notes": ["The slab was started in the crystal's magnetic order, and no other was tried at the face.", "Its f electrons can settle in other orbitals than the crystal's, which isn't checked directly. In our tests that moved a metal's surface energy by about 0.1 J/m², and made an oxide's far too high.", "The surface stress is rough: in our test on one face of a metal, it went from 0.8 to 1.9 N/m with the mesh and the thickness.", "The moments are sizes, for each element's outermost atoms, however deep those lie. Each is within a sphere whose radius is about 0.4 of its atom's shortest bond, so a change in that bond at the face changes the value by that alone.", "The cut breaks 21.5 U–Si (2.96 to 3.02 Å), 7.2 Fe–Si (2.46 Å), 7.2 U–Fe (2.84 Å) and 7.2 U–U (3.69 Å) bonds per nm², for the two new faces together.", "The slab is bare and stoichiometric. A learned potential (PET-OMat) chose its cut and starting positions, from which r²SCAN relaxed it. A reconstruction may have been missed, and no other thickness was tried.", "The values leave out spin–orbit coupling.", "The remaining notes are on the crystal's structure and ground state.", "A partly filled 5f shell has several states in r²SCAN, and a calculation can end in one that is up to 0.1 eV per atom above the lowest, with another gap and another ranking of the magnetic orders. In our tests, r²SCAN's volumes for metals with moments on uranium ran from 4% too small to 7% too large.", "DFT can miss strong correlation in the 5f bands of uranium, so the real states at the Fermi level may be quite different.", "r²SCAN can give a metal moments that are too large, or that the real one lacks, and can choose the wrong order."], "caution": "Some of these results are doubtful; see the notes after them.", "values": {"surface_energy_J_per_m2": 1.66, "work_function_eV": 4.23, "tensile_surface_stress_averaged_over_directions_N_per_m": 1.1, "outer_atoms_move_out_from_slab_middle_A": {"Si": -0.02}, "moment_within_spheres_of_topmost_atoms_μB": {"Fe": 0.73, "U": 2.38}, "their_moment_within_spheres_in_the_crystal_μB": {"Fe": 2.05, "U": 2.0}}, "structure": {"cell": {"a": 7.13, "b": 4.233, "c": 6.578}, "sites": [["U", "4c", 0.0214, 0.25, 0.1781], ["Fe", "4c", 0.356, 0.25, 0.944], ["Si", "4c", 0.195, 0.25, 0.6139]], "relaxed_in": "r²SCAN", "starting_structure": "a measured one from the Crystallography Open Database", "slab": {"atoms": 24, "thickness_A": 14.3, "surface_cell": {"a": 4.23, "b": 6.58, "gamma": 90.0}}}, "ground_state": {"method": "r²SCAN", "program": "dft", "energy_above_hull_meV_per_atom": 0, "magnetic_order": "ferrimagnetic", "kind_of_order_is_decided_in_this_method": false}, "notes_on_the_results": {"notes": ["Those differ slightly, which adds to the error of any difference between the runs, and can by itself fail a check.", "Relaxing forms new U–Fe bonds of 2.10 Å in place of severed ones.", "The final run leaves forces of up to 0.21 eV/Å, so the slab isn't fully relaxed.", "The final run lies 0.02 J/m² below the end of the relaxation, so it may be in another state of its spins or orbitals, in which the atoms weren't relaxed.", "The remaining notes are on the crystal's structure and ground state.", "Started from a learned potential's guess instead, DFT relaxes the crystal into another form, with space group Pnma and 15.94 Å³ per atom, which is 3 meV per atom lower.", "The ground state's moments on uranium are the spins alone, without the orbital moments that spin–orbit coupling brings. The real moments on uranium, and their order, may be quite different, and in many such metals they vanish.", "The magnetic order is undecided, since the lowest states are too close to rank with confidence.", "Spin–orbit coupling takes the ground state's density of states at the Fermi level from 0.74 to 0.92 per eV per atom. So large a change may come from a sharp peak, and is then unreliable."]}, "run_times": {"this_property": ["The learned potential PET-OMat, first guess at the structure, which DFT may not use (12 atoms): 14 s on 4 vCPUs (Intel Xeon).", "The learned potential PET-OMat, screening and relaxations of candidate slabs, 3 runs (at most 96 atoms): from 49 s (1 face) to 6.8 min (15 faces) on 16 vCPUs (AMD EPYC), summing to 8.6 min.", "r²SCAN relaxation in a fixed cell (36 atoms, 36 k-points, spin-polarised, cell with vacuum, 8 steps): 31 min on 16 vCPUs (AMD EPYC).", "r²SCAN single point (36 atoms, 78 k-points, spin-polarised, cell with vacuum): 24 min on 16 vCPUs (AMD EPYC).", "r²SCAN single point, 5 runs (spin-polarised): from 43 s (12 atoms, 1,170 k-points) to 2.1 min (24 atoms, 104 k-points, cell with vacuum) on 16 vCPUs (AMD EPYC), summing to 7.0 min.", "r²SCAN relaxation in a fixed cell, 2 runs (24 atoms, 54 k-points, spin-polarised, cell with vacuum, 8 steps): 2.0 to 3.5 min each on 16 vCPUs (AMD EPYC).", "Together these used 20 vCPU-hours.", "These runs were for 3 cuts of its faces together."]}}